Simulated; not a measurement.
{"subject": "4H-SiC with Al on 2.78% of the C sites (1.3×10²¹ cm⁻³)", "series": ["Dopants on 2.78% of the C sites of 4H-SiC (1.3×10²¹ cm⁻³)", "Al on C in 4H-SiC"], "host": {"name": "4H-SiC", "space_group": "P6_3mc", "conventional_vectors_ang": {"a": [1.539, -2.665, 0.0], "b": [-3.078, 0.0, 0.0], "c": [0.0, 0.0, -10.077]}, "about": "Its lattice was relaxed beforehand in our DFT code, with r²SCAN.", "conduction_edge_at": "M", "valence_edge_at": "Γ"}, "cell": {"about": "One neutral dopant in a periodic cell with the undoped lattice, so the dopants form an ordered array, all of them substitutional, with no pairs, clusters or compensating defects. It doesn't show whether so much can be dissolved, or how much of it would be active in a real sample. In particular, one neutral dopant can't form a negative DX centre by taking another's electron.", "formula": "Si36C35Al", "nearest_dopants_apart_ang": 9.2, "vectors_ang": [[9.233, 0.0, 0.0], [-4.617, 7.996, 0.0], [0.0, 0.0, 10.077]]}, "structure": {"method": "r²SCAN in VASP 6.6.1 (our patched build), on a k-mesh of 3×3×3, through Γ, with our own optimiser. PBEsol first relaxed 12 starts with no symmetry in a cell of 72 atoms: the dopant on each of the 2 distinct sites, and on the best one or two, with its neighbours moved out or in, with a bond broken in either of two ways, and shaken. r²SCAN then relaxed the lowest few there, each with the symmetry that it nearly had, and the best once more with no symmetry and a bond stretched. A form with less symmetry is taken only if it's lower by about 0.03 eV. In r²SCAN, a dopant whose valence differs from the replaced atom's began with a moment, and unless one is given lost it, or was lower without it. A hybrid's own relaxation, which wasn't run, might trap a carrier that this leaves free.", "site": "C 2a, beside 4 Si (quasi-cubic)", "point_group": "3m", "keeps_the_site's_symmetry": true, "dopant's_move_ang": 0.07, "bonds_ang": ["Si 2.165", "Si 2.199", "Si 2.199", "Si 2.199"], "the_replaced_atom's_bonds_ang": ["Si 1.886", "Si 1.886", "Si 1.886", "Si 1.889"], "atoms_near_the_dopant_ang": ["Al 0.000 0.000 0.000", "Si 0.000 0.000 -2.165", "Si -1.765 -1.019 0.827", "Si 1.765 -1.019 0.827", "Si 0.000 2.038 0.827", "C -1.569 2.698 0.060", "C 1.552 -2.708 0.060", "C 3.121 0.010 0.060", "C 1.569 2.698 0.060", "C -3.121 0.010 0.060", "C -1.552 -2.708 0.060", "C 0.000 -1.834 -2.543", "C -1.589 0.917 -2.543", "C 1.589 0.917 -2.543", "Si 0.000 0.000 3.192", "C -1.583 -0.914 2.675", "C 1.583 -0.914 2.675", "C 0.000 1.828 2.675", "Si -1.538 2.660 -1.834", "Si 1.534 -2.662 -1.834", "Si 3.073 0.002 -1.834", "Si 1.538 2.660 -1.834", "Si -3.073 0.002 -1.834", "Si -1.534 -2.662 -1.834", "Si -3.080 1.778 0.709", "Si 0.000 -3.556 0.709", "Si 3.080 1.778 0.709"], "other_forms": [{"energy_over_it_eV": 0.0, "site": "C 2b, beside 4 Si (hexagonal)", "point_group": "3m", "keeps_the_site's_symmetry": true, "dopant's_move_ang": 0.04, "bonds_ang": ["Si 2.187", "Si 2.198", "Si 2.198", "Si 2.198"]}], "notes": ["Another site or form lies close, and the other methods might prefer it."]}, "lattice_strain": {"method": "r²SCAN in VASP 6.6.1 (our patched build): the doped cell's stress, less the undoped cell's and corrected for the plane waves' cutoff and the forces left on its atoms, over the host's stiffness. This is the strain that would free the cell, to first order, averaged over the dopant's orientations. It includes the free carriers' own effect. The bands below are at the undoped lattice, and the gap's further change is the undoped host's under this strain, in r²SCAN.", "known_error": "Against measured lattices, for 17 dopants in Si, Ge, diamond, GaAs, GaSb and two oxides, the median error in the strain over the dopants' density was 0.25 Å³, or 9%, with every sign right, which passed our check. In those oxides, Nb's in SrTiO₃ was 1% too large, and Sn's in In₂O₃ 37% too small. It has no layered host.", "mean_linear_strain_percent": 0.834, "by_axis_percent": {"across c": 0.703, "along c": 1.097}, "linear_strain_over_the_dopants'_density_ang3": 6.21, "gap's_further_change_eV": -0.036}, "bands": {"method": "Each method is a self-consistent run in VASP 6.6.1 (our patched build) on the structure above, with a Gaussian smearing of 0.08 eV and no spin–orbit coupling. Our own script unfolds its orbitals by projecting them on the host's Bloch states. A doped cell's band edge is where most of the weight of the host's edge state has gone, so the dopant's own states may lie in the gap beyond it. Where the dopant splits degenerate states, an edge or valley is the mean of those that fold onto one k-point of the cell. Changes are from the same cell with no dopant, and an edge's own shift is against the mean potential at the cores of the host's atoms beyond the dopant's neighbours. A share on an atom is that of the weight within all the atoms' spheres. Carriers count as free where over half of their orbital (or 35%, if that gives a whole number of them) lies on the host's few states nearest the edge, or nearly all on its nearest dozen, and the edge itself holds some. Two filled orbitals that share one such state evenly count as one. The plane waves reach 430 eV, with the PAW files Al_GW, C_GW and Si_GW. Levels are from the doped cell's valence edge, and their ranges are over the k-points that were run. The dopant's own are the states with over a quarter of their weight on it, within the energies that were looked at.", "known_error": "Which of a dopant's carriers are bound, and its own levels, weren't checked against measurements, and one dopant in a cell can't be a mixture of charge states. Mo on 6.25% of In₂O₃'s In sites has no free electrons here in HSE06, though measured Mo-doped films have 2 to 5×10²⁰ cm⁻³. In our tests on F in ZnO and Al in Si, a cutoff of 620 eV with finer grids moved the meta-GGAs' change of gap, Fermi level and mass by at most 1%. For Al in 54 atoms of Si, a finer k-mesh moved HSE06's by 3%, 1% and under 1%. The array's shape matters. For 147 dopants in two shapes of cell, scaled to one concentration, r²SCAN's change of gap differed by a median of 0.012 eV (28% of it), and for one in ten by over 0.04 eV, or more than its own size.", "HSE06, a screened hybrid": {"k_mesh": "2×2×2, shifted off Γ", "spin": "It was started with a moment, and the array's moments are all parallel. An edge's level is the two spins' mean.", "outcome": "It gives no free carriers to the host's bands. The Fermi level lies in a partly filled band of the dopant's own making.", "moment_bohr_magnetons": {"cell": 1.0, "in_the_dopant's_sphere": 0.14, "in_its_neighbours'": 0.22}, "undoped_gap_eV": 3.137, "gap_change_eV": 0.248, "conduction_edge": {"shift_eV": 0.076, "weight_kept_percent": 94, "on_the_dopant_percent": 1.7, "split_in_the_minority_spin_between": [{"shift_eV": 0.026, "weight_percent": 53}, {"shift_eV": 0.167, "weight_percent": 41}], "minority_spin_over_majority_eV": 0.024}, "valence_edge": {"shift_eV": -0.172, "weight_kept_percent": 78, "on_the_dopant_percent": 0.5, "split_in_the_majority_spin_between": [{"shift_eV": -0.181, "weight_percent": 78}, {"shift_eV": 1.383, "weight_percent": 15}], "minority_spin_over_majority_eV": 0.018}, "valence_band_at_the_level_that_one_hole_for_each_dopant_would_reach": {"slope_over_the_undoped_band's": 0.95, "at_each_pair_of_k_points": [0.95, 0.95], "with_only_the_seven_nearest_put_down_to_the_array": 0.92, "with_the_array's_own_slowing": 0.7, "weight_kept_percent": 76, "on_the_dopant_percent": 0.3, "on_the_replaced_atom_when_undoped_percent": 1.9}, "impurity_bands_in_the_gap": [{"spin": "majority", "range_at_its_few_k_points_eV": [0.44, 1.19], "on_the_dopant_percent": 22, "on_its_neighbours_percent": 33, "can_hold_electrons": 1}, {"spin": "minority", "range_at_its_few_k_points_eV": [1.11, 1.29], "on_the_dopant_percent": 22, "on_its_neighbours_percent": 35, "can_hold_electrons": 1}, {"spin": "majority", "range_at_its_few_k_points_eV": [1.06, 1.56], "on_the_dopant_percent": 20, "on_its_neighbours_percent": 30, "can_hold_electrons": 2}, {"spin": "minority", "range_at_its_few_k_points_eV": [1.25, 2.35], "on_the_dopant_percent": 21, "on_its_neighbours_percent": 31, "can_hold_electrons": 1}, {"spin": "minority", "range_at_its_few_k_points_eV": [2.1, 2.35], "on_the_dopant_percent": 20, "on_its_neighbours_percent": 32, "can_hold_electrons": 1}], "energies_looked_at_eV": [-1.1, 6.6], "notes": ["Its k-mesh is too coarse to give a wide band's mean level or filling, and may part one such band into several entries."]}, "r²SCAN, a meta-GGA": {"k_mesh": "6×6×6, shifted off Γ", "spin": "It was started with a moment, and the array's moments are all parallel. An edge's level is the two spins' mean.", "outcome": "It gives no free carriers to the host's bands. The Fermi level lies in a partly filled band of the dopant's own making.", "moment_bohr_magnetons": {"cell": 0.99, "in_the_dopant's_sphere": 0.14, "in_its_neighbours'": 0.2}, "undoped_gap_eV": 2.605, "gap_change_eV": 0.248, "conduction_edge": {"shift_eV": 0.081, "weight_kept_percent": 94, "on_the_dopant_percent": 1.7, "split_in_the_minority_spin_between": [{"shift_eV": 0.037, "weight_percent": 55}, {"shift_eV": 0.178, "weight_percent": 39}], "minority_spin_over_majority_eV": 0.029}, "valence_edge": {"shift_eV": -0.166, "weight_kept_percent": 78, "on_the_dopant_percent": 0.6, "split_in_the_majority_spin_between": [{"shift_eV": -0.174, "weight_percent": 78}, {"shift_eV": 1.34, "weight_percent": 15}], "minority_spin_over_majority_eV": 0.015}, "valence_band_at_the_level_that_one_hole_for_each_dopant_would_reach": {"slope_over_the_undoped_band's": 0.95, "at_each_pair_of_k_points": [0.95, 0.95], "with_only_the_seven_nearest_put_down_to_the_array": 0.92, "with_the_array's_own_slowing": 0.7, "weight_kept_percent": 75, "on_the_dopant_percent": 0.3, "on_the_replaced_atom_when_undoped_percent": 2.0}, "impurity_bands_in_the_gap": [{"spin": "majority", "mean_eV": 0.73, "range_eV": [0.43, 1.15], "filled_percent": 100, "on_the_dopant_percent": 21, "on_its_neighbours_percent": 33, "can_hold_electrons": 1}, {"spin": "minority", "mean_eV": 1.03, "range_eV": [0.86, 1.22], "filled_percent": 100, "on_the_dopant_percent": 22, "on_its_neighbours_percent": 34, "can_hold_electrons": 1}, {"spin": "majority", "mean_eV": 1.22, "range_eV": [0.95, 1.51], "filled_percent": 100, "on_the_dopant_percent": 20, "on_its_neighbours_percent": 30, "can_hold_electrons": 2}, {"spin": "minority", "mean_eV": 1.34, "range_eV": [1.03, 1.96], "filled_percent": 81, "on_the_dopant_percent": 21, "on_its_neighbours_percent": 31, "can_hold_electrons": 1}, {"spin": "minority", "mean_eV": 1.73, "range_eV": [1.43, 1.96], "filled_percent": 19, "on_the_dopant_percent": 20, "on_its_neighbours_percent": 31, "can_hold_electrons": 1}], "energies_looked_at_eV": [-1.1, 5.7]}, "TASK, a meta-GGA made for band gaps": {"k_mesh": "6×6×6, shifted off Γ", "spin": "It was started with a moment, and the array's moments are all parallel. An edge's level is the two spins' mean.", "outcome": "It gives no free carriers to the host's bands. The Fermi level lies in a partly filled band of the dopant's own making.", "moment_bohr_magnetons": {"cell": 1.0, "in_the_dopant's_sphere": 0.15, "in_its_neighbours'": 0.21}, "undoped_gap_eV": 2.955, "gap_change_eV": 0.251, "conduction_edge": {"shift_eV": 0.082, "weight_kept_percent": 93, "on_the_dopant_percent": 1.5, "split_in_the_minority_spin_between": [{"shift_eV": 0.063, "weight_percent": 72}, {"shift_eV": 0.218, "weight_percent": 22}], "minority_spin_over_majority_eV": 0.034}, "valence_edge": {"shift_eV": -0.17, "weight_kept_percent": 78, "on_the_dopant_percent": 0.5, "split_in_the_majority_spin_between": [{"shift_eV": -0.178, "weight_percent": 78}, {"shift_eV": 1.455, "weight_percent": 15}], "minority_spin_over_majority_eV": 0.017}, "valence_band_at_the_level_that_one_hole_for_each_dopant_would_reach": {"slope_over_the_undoped_band's": 0.95, "at_each_pair_of_k_points": [0.95, 0.95], "with_only_the_seven_nearest_put_down_to_the_array": 0.92, "with_the_array's_own_slowing": 0.7, "weight_kept_percent": 76, "on_the_dopant_percent": 0.3, "on_the_replaced_atom_when_undoped_percent": 2.0}, "impurity_bands_in_the_gap": [{"spin": "majority", "mean_eV": 0.8, "range_eV": [0.49, 1.23], "filled_percent": 100, "on_the_dopant_percent": 21, "on_its_neighbours_percent": 33, "can_hold_electrons": 1}, {"spin": "minority", "mean_eV": 1.13, "range_eV": [0.95, 1.34], "filled_percent": 100, "on_the_dopant_percent": 21, "on_its_neighbours_percent": 34, "can_hold_electrons": 1}, {"spin": "majority", "mean_eV": 1.31, "range_eV": [1.02, 1.63], "filled_percent": 100, "on_the_dopant_percent": 20, "on_its_neighbours_percent": 29, "can_hold_electrons": 2}, {"spin": "minority", "mean_eV": 1.46, "range_eV": [1.14, 2.11], "filled_percent": 81, "on_the_dopant_percent": 21, "on_its_neighbours_percent": 31, "can_hold_electrons": 1}, {"spin": "minority", "mean_eV": 1.87, "range_eV": [1.56, 2.11], "filled_percent": 19, "on_the_dopant_percent": 20, "on_its_neighbours_percent": 32, "can_hold_electrons": 1}], "energies_looked_at_eV": [-1.2, 6.3]}, "LAK, a meta-GGA made for gaps and bonding": {"k_mesh": "6×6×6, shifted off Γ", "spin": "It was started with a moment, and the array's moments are all parallel. An edge's level is the two spins' mean.", "outcome": "It gives no free carriers to the host's bands. The Fermi level lies in a partly filled band of the dopant's own making.", "moment_bohr_magnetons": {"cell": 1.0, "in_the_dopant's_sphere": 0.15, "in_its_neighbours'": 0.21}, "undoped_gap_eV": 3.008, "gap_change_eV": 0.223, "conduction_edge": {"shift_eV": 0.057, "weight_kept_percent": 94, "on_the_dopant_percent": 1.6, "split_in_the_minority_spin_between": [{"shift_eV": 0.03, "weight_percent": 57}, {"shift_eV": 0.14, "weight_percent": 37}], "minority_spin_over_majority_eV": 0.032}, "valence_edge": {"shift_eV": -0.166, "weight_kept_percent": 78, "on_the_dopant_percent": 0.6, "split_in_the_majority_spin_between": [{"shift_eV": -0.174, "weight_percent": 78}, {"shift_eV": 1.392, "weight_percent": 15}], "minority_spin_over_majority_eV": 0.016}, "valence_band_at_the_level_that_one_hole_for_each_dopant_would_reach": {"slope_over_the_undoped_band's": 0.95, "at_each_pair_of_k_points": [0.96, 0.95], "with_only_the_seven_nearest_put_down_to_the_array": 0.92, "with_the_array's_own_slowing": 0.7, "weight_kept_percent": 75, "on_the_dopant_percent": 0.3, "on_the_replaced_atom_when_undoped_percent": 1.9}, "impurity_bands_in_the_gap": [{"spin": "majority", "mean_eV": 0.79, "range_eV": [0.49, 1.21], "filled_percent": 100, "on_the_dopant_percent": 21, "on_its_neighbours_percent": 33, "can_hold_electrons": 1}, {"spin": "minority", "mean_eV": 1.11, "range_eV": [0.95, 1.29], "filled_percent": 100, "on_the_dopant_percent": 22, "on_its_neighbours_percent": 34, "can_hold_electrons": 1}, {"spin": "majority", "mean_eV": 1.27, "range_eV": [1.02, 1.56], "filled_percent": 100, "on_the_dopant_percent": 21, "on_its_neighbours_percent": 30, "can_hold_electrons": 2}, {"spin": "minority", "mean_eV": 1.42, "range_eV": [1.11, 2.05], "filled_percent": 81, "on_the_dopant_percent": 22, "on_its_neighbours_percent": 32, "can_hold_electrons": 1}, {"spin": "minority", "mean_eV": 1.82, "range_eV": [1.53, 2.05], "filled_percent": 19, "on_the_dopant_percent": 20, "on_its_neighbours_percent": 32, "can_hold_electrons": 1}], "energies_looked_at_eV": [-1.2, 6.1]}, "agreement": "The methods agree on the number of free carriers. At the undoped lattice the gap widens in HSE06, r²SCAN, TASK and LAK."}, "run_times": ["PBEsol relaxation of a doped cell in VASP, 12 runs (72 atoms): 144 to 436 s each on 8 vCPUs (AMD EPYC, Intel Xeon).", "r²SCAN relaxation of a doped cell in VASP, 3 runs (72 atoms): 792 to 1,949 s each on 32 vCPUs (AMD EPYC).", "r²SCAN stress of the doped cell in VASP (72 atoms): 1,716 s on 32 vCPUs (AMD EPYC).", "r²SCAN stress of the undoped cell in VASP (72 atoms): 927 s on 32 vCPUs (AMD EPYC).", "r²SCAN bands of the doped cell in VASP (72 atoms): 1,739 s on 32 vCPUs (AMD EPYC).", "r²SCAN bands of the undoped cell in VASP (72 atoms): 351 s on 32 vCPUs (Intel Xeon).", "TASK bands of the doped cell in VASP (72 atoms): 1,049 s on 32 vCPUs (AMD EPYC).", "TASK bands of the undoped cell in VASP (72 atoms): 404 s on 32 vCPUs (AMD EPYC).", "LAK bands of the doped cell in VASP (72 atoms): 822 s on 32 vCPUs (AMD EPYC).", "LAK bands of the undoped cell in VASP (72 atoms): 518 s on 32 vCPUs (AMD EPYC).", "HSE06 bands of the doped cell in VASP (72 atoms): 2,068 s on 32 vCPUs (AMD EPYC).", "HSE06 bands of the undoped cell in VASP (72 atoms): 1,266 s on 32 vCPUs (AMD EPYC)."]}